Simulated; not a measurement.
{"material": "amorphous SiO₂/largely crystalline HfO₂ with an oxide layer of 75% Be and 25% Th", "family": "dipole layers between amorphous silica and largely crystalline hafnia", "design": {"dopant": "Be", "codopant": "Th", "share": 25}, "added_cations_1e14_per_cm2": {"Be": 5.44, "Th": 1.81}, "method": "Learned potentials made this structure. NEP89 quenched the two films, and PET-MAD relaxed them, and then, with every mass set to 25 u, melted the middle of the stack at 5000 K, held it at 3200 K for 4.5 ps, cooled it to 1400 K in 9 ps and then to 100 K, and relaxed it. r²SCAN at 500 eV (PAW, Γ point, dipole correction) then relaxed it for up to 12 steps, towards 0.12 eV/Å. Atoms tagged 0 stayed where the potentials put them, and those tagged 2 moved as one body. The undoped stacks' and crystalline oxides' values were calculated beforehand in the DFT code, with the same PAW files. A threshold shift is the vacuum step of a blank, which is the same stack with a layer of HfO₂, less this stack's.", "check_against_measurements": "This method missed its check: for six elements, differences between mean shifts were 0.32 V off, where 0.25 was allowed and predicting no change gives 0.44. That supports a large change's direction, and not its size. The other quantities are unchecked. No measured shift was compared for Be. No measured shift was compared for Th.", "limits": "There is no silicon channel, gate metal or fixed charge, and the layer was put at the interface by hand. The potentials have no explicit long-range electrostatics. PET-MAD's energies favour large dipoles more than r²SCAN's do, so it probably exaggerates differences between layers. The slab's free faces can set its gap. The melt's height is fixed by an assumed volume for each oxide, which the added thickness mostly repeats.", "note": "This is one small glass. Its step scatters from glass to glass by 0.6 to 1.2 V, depending on the layer, so only the mean of many is a prediction. A state's shares are as the DFT code divides it among the atoms, and another division would give other shares.", "zero_of_the_shifts": "The blank only adds HfO₂ to HfO₂, which should shift nothing, yet its vacuum step lies 0.26 ± 0.05 V from that of the stack with no layer, for an unknown cause. So the zero of these shifts is unsure by about that much, and those from the blank were mostly more negative than the measured ones. This layer's mean shift is negative from the blank and positive from the stack with no layer, so the calculation doesn't show which way it moves a threshold.", "threshold_shift_of_all_cells_V": {"mean": -0.109, "standard_error": 0.065, "cells": 127, "mean_from_the_stack_with_no_layer": 0.157}, "r2SCAN": {"vacuum_step_hafnia_less_silica_eV": -2.312, "slab_gap_eV": 3.835, "highest_filled_state_shares": {"O": 0.94, "Si": 0.01, "Hf": 0.04, "Be": 0.01, "Th": 0.01}, "lowest_empty_state_shares": {"O": 0.5, "Si": 0.0, "Hf": 0.5, "Be": 0.0, "Th": 0.0}, "threshold_shift_V": 1.221, "largest_force_left_eV_per_angstrom": 0.101, "dopants": {"Be": {"effective_coordination_number": 3.1, "oxygen_bond_angstrom": 1.577, "share_of_its_oxygens_on_Si": 0.24, "share_of_its_oxygens_on_Hf": 0.82}, "Th": {"effective_coordination_number": 5.96, "oxygen_bond_angstrom": 2.345, "share_of_its_oxygens_on_Si": 0.38, "share_of_its_oxygens_on_Hf": 0.69}}, "Si_O_Si_bridges": 43, "oxygens_on_one_Si": 10, "O_O_bonds": 0}, "structure_from_the_learned_potentials": {"cell_angstrom": [10.5, 10.5, 28.0], "elements": "O O O Si O O Si Si O O O O O O Si O O Si Si O O O Si O O Si Si Si Si O O O Si Si O O O O O O O O O Si O Si O O O O O O Si Si Si O Si O Si O Si O O Si O Si Si O O O O O O O Hf Hf O O O Hf O O O Hf O Hf Hf O O O O Hf O Hf O O Hf O Hf O Hf O O Hf O Hf O O O O O O Hf O O O O Hf Hf Hf O O O O O Hf O Hf O O O Hf Hf Hf O O Hf O Hf O O O O O O Be O Be O O O Th Th O Be Be O Be O O O Be", "tags": "010101000100110001111001111100000010100001110011001100111000000011110011212111122111122221111111211112222122122221112211222111121211211221221121111111111111111111", "positions_angstrom": [[1.491, 1.993, 8.758], [2.702, 4.032, 13.203], [9.067, 2.102, 5.252], [5.988, 9.493, 10.773], [9.126, 8.83, 7.41], [2.617, 4.205, 10.43], [10.117, 4.784, 8.134], [3.852, 3.66, 6.421], [1.049, 8.034, 7.476], [5.43, 8.201, 9.987], [8.272, 7.332, 5.409], [5.706, 0.946, 7.979], [7.487, 2.163, 9.588], [0.242, 10.199, 8.821], [5.2, 6.271, 7.036], [8.322, 10.027, 5.214], [3.523, 3.583, 7.981], [0.7, 0.934, 9.722], [3.469, 4.571, 11.817], [3.466, 6.193, 12.044], [4.062, 0.068, 15.461], [2.605, 4.09, 5.509], [10.39, 8.672, 8.412], [9.936, 8.932, 12.329], [1.06, 7.008, 11.905], [8.452, 2.224, 10.881], [10.356, 9.424, 13.842], [9.571, 4.865, 11.208], [1.323, 4.971, 5.883], [8.034, 4.657, 5.606], [4.728, 7.453, 6.03], [4.507, 6.543, 8.483], [7.152, 0.854, 8.73], [3.943, 8.838, 6.326], [2.806, 7.895, 10.15], [4.949, 4.838, 6.331], [10.172, 4.848, 9.708], [9.481, 3.463, 7.43], [6.614, 1.457, 5.533], [8.233, 0.871, 7.511], [0.058, 4.29, 5.144], [7.124, 10.11, 9.758], [4.974, 4.067, 11.912], [4.069, 7.937, 9.147], [1.112, 4.947, 7.511], [1.286, 8.006, 5.864], [9.955, 1.657, 10.486], [3.723, 2.038, 10.146], [4.82, 10.1, 5.899], [6.773, 6.34, 7.297], [8.384, 3.801, 11.27], [10.129, 7.916, 9.811], [9.26, 3.594, 5.813], [5.319, 1.043, 6.389], [2.763, 3.015, 9.284], [2.869, 8.746, 12.695], [3.38, 0.81, 11.105], [9.29, 6.03, 7.494], [9.034, 8.709, 5.785], [0.013, 8.662, 5.136], [8.076, 6.075, 6.413], [2.578, 8.879, 5.475], [1.52, 6.485, 5.386], [8.101, 0.973, 5.888], [6.538, 9.318, 12.26], [2.616, 7.514, 11.714], [10.137, 7.617, 11.393], [1.834, 0.35, 10.771], [3.565, 8.89, 7.905], [4.25, 2.17, 5.993], [3.231, 0.936, 12.746], [7.834, 1.407, 12.099], [6.857, 5.152, 22.158], [1.819, 6.065, 15.543], [4.145, 5.39, 22.258], [3.271, 8.048, 18.401], [4.863, 2.14, 17.592], [6.983, 4.604, 13.882], [7.59, 6.784, 17.54], [4.262, 1.487, 22.297], [8.169, 0.038, 22.3], [5.367, 2.726, 14.227], [0.839, 3.162, 14.827], [8.466, 5.279, 18.39], [9.624, 8.816, 17.236], [6.926, 7.08, 21.471], [1.363, 3.346, 20.688], [5.223, 7.102, 22.691], [10.443, 3.27, 22.277], [6.877, 10.225, 18.502], [1.178, 10.377, 14.03], [9.278, 7.203, 15.995], [5.743, 4.926, 16.42], [9.884, 2.573, 16.165], [8.359, 1.062, 19.958], [2.233, 8.458, 16.726], [9.519, 8.86, 22.093], [2.597, 3.719, 18.916], [4.582, 4.136, 17.936], [4.99, 8.605, 17.615], [8.827, 10.106, 18.576], [7.986, 7.838, 22.864], [8.272, 5.962, 20.327], [9.135, 4.889, 21.851], [5.652, 1.736, 20.864], [5.517, 0.252, 17.03], [2.676, 1.896, 21.216], [4.855, 5.177, 20.443], [1.084, 9.984, 18.747], [2.291, 4.802, 21.695], [2.94, 10.279, 22.457], [8.444, 8.793, 20.382], [6.347, 3.658, 20.709], [6.676, 4.106, 18.849], [3.26, 9.188, 20.09], [3.838, 6.165, 17.708], [10.218, 6.549, 22.337], [4.134, 8.716, 21.927], [0.902, 4.901, 13.951], [5.83, 7.123, 16.302], [4.592, 3.437, 22.772], [5.453, 10.297, 22.417], [7.98, 3.077, 21.756], [7.481, 6.949, 15.014], [10.134, 6.01, 17.394], [6.888, 3.334, 15.532], [1.79, 1.387, 16.696], [9.346, 1.581, 21.634], [0.599, 3.594, 17.495], [0.167, 0.132, 22.245], [3.023, 3.776, 16.543], [0.887, 10.047, 16.84], [6.789, 10.397, 20.792], [1.649, 5.321, 17.464], [6.138, 9.193, 15.478], [2.838, 7.13, 22.153], [1.648, 0.0, 20.724], [9.107, 10.19, 14.476], [1.255, 6.607, 20.946], [5.76, 8.551, 20.524], [0.376, 1.628, 20.185], [10.48, 4.873, 20.194], [0.797, 8.576, 21.06], [8.434, 3.798, 16.949], [0.138, 8.192, 14.858], [7.99, 5.711, 14.17], [9.546, 5.629, 14.561], [2.005, 2.795, 17.515], [0.201, 4.406, 12.222], [4.624, 10.363, 10.836], [9.686, 0.856, 17.196], [3.132, 2.188, 14.758], [7.141, 0.332, 13.826], [8.529, 2.506, 14.715], [4.61, 9.139, 15.098], [2.695, 7.366, 15.603], [6.794, 1.275, 16.008], [2.389, 10.108, 13.103], [4.154, 7.633, 15.158], [1.765, 6.71, 19.017], [9.078, 6.39, 11.607], [5.812, 3.88, 13.136]]}, "structure_after_r2SCAN": {"cell_angstrom": [10.5, 10.5, 28.0], "elements": "O O O Si O O Si Si O O O O O O Si O O Si Si O O O Si O O Si Si Si Si O O O Si Si O O O O O O O O O Si O Si O O O O O O Si Si Si O Si O Si O Si O O Si O Si Si O O O O O O O Hf Hf O O O Hf O O O Hf O Hf Hf O O O O Hf O Hf O O Hf O Hf O Hf O O Hf O Hf O O O O O O Hf O O O O Hf Hf Hf O O O O O Hf O Hf O O O Hf Hf Hf O O Hf O Hf O O O O O O Be O Be O O O Th Th O Be Be O Be O O O Be", "tags": "010101000100110001111001111100000010100001110011001100111000000011110011212111122111122221111111211112222122122221112211222111121211211221221121111111111111111111", "positions_angstrom": [[1.491, 1.993, 8.758], [2.763, 3.865, 13.208], [9.067, 2.102, 5.252], [6.036, 9.453, 10.753], [9.126, 8.83, 7.41], [2.674, 4.113, 10.449], [10.117, 4.784, 8.134], [3.852, 3.66, 6.421], [1.049, 8.034, 7.476], [5.463, 8.22, 9.91], [8.272, 7.332, 5.409], [5.706, 0.946, 7.979], [7.494, 2.155, 9.604], [0.209, 10.202, 8.803], [5.2, 6.271, 7.036], [8.322, 10.027, 5.214], [3.523, 3.583, 7.981], [0.705, 0.914, 9.704], [3.534, 4.434, 11.833], [3.533, 6.058, 12.025], [4.08, -0.251, 15.312], [2.605, 4.09, 5.509], [10.39, 8.672, 8.412], [10.025, 8.889, 12.252], [1.122, 6.925, 11.816], [8.468, 2.17, 10.895], [10.395, 9.109, 13.827], [9.606, 4.803, 11.204], [1.323, 4.971, 5.883], [8.034, 4.657, 5.606], [4.728, 7.453, 6.03], [4.507, 6.543, 8.483], [7.152, 0.854, 8.73], [3.943, 8.838, 6.326], [2.87, 7.875, 10.179], [4.949, 4.838, 6.331], [10.171, 4.818, 9.702], [9.481, 3.463, 7.43], [6.614, 1.457, 5.533], [8.233, 0.871, 7.511], [0.058, 4.29, 5.144], [7.15, 10.108, 9.75], [5.021, 3.882, 11.932], [4.084, 7.936, 9.128], [1.112, 4.947, 7.511], [1.286, 8.006, 5.864], [9.977, 1.631, 10.5], [3.714, 1.92, 10.135], [4.82, 10.1, 5.899], [6.773, 6.34, 7.297], [8.421, 3.743, 11.316], [10.126, 7.867, 9.776], [9.26, 3.594, 5.813], [5.319, 1.043, 6.389], [2.792, 2.955, 9.278], [2.96, 8.554, 12.765], [3.355, 0.699, 11.108], [9.29, 6.03, 7.494], [9.034, 8.709, 5.785], [0.013, 8.662, 5.136], [8.076, 6.075, 6.413], [2.578, 8.879, 5.475], [1.52, 6.485, 5.386], [8.101, 0.973, 5.888], [6.638, 9.147, 12.2], [2.686, 7.383, 11.708], [10.199, 7.541, 11.343], [1.833, 0.25, 10.702], [3.565, 8.89, 7.905], [4.25, 2.17, 5.993], [3.111, 0.766, 12.755], [7.85, 1.315, 12.089], [6.991, 4.694, 22.055], [1.851, 5.754, 15.422], [4.279, 4.932, 22.155], [3.152, 7.848, 18.263], [4.893, 1.877, 17.367], [7.02, 4.242, 13.901], [7.617, 6.512, 17.489], [4.396, 1.029, 22.194], [8.303, -0.42, 22.197], [5.461, 2.345, 14.156], [0.869, 2.819, 14.73], [8.494, 4.958, 18.263], [9.838, 8.485, 17.12], [7.061, 6.622, 21.368], [1.497, 2.888, 20.586], [5.358, 6.644, 22.588], [10.577, 2.812, 22.174], [6.901, 9.845, 18.382], [1.247, 9.98, 14.243], [9.302, 6.882, 15.882], [5.811, 4.625, 16.398], [9.976, 2.226, 16.119], [8.495, 0.588, 19.851], [2.224, 8.116, 16.45], [9.654, 8.402, 21.99], [2.68, 3.317, 18.854], [4.625, 3.881, 17.9], [4.913, 8.342, 17.516], [8.833, 9.689, 18.402], [8.12, 7.38, 22.761], [8.406, 5.505, 20.224], [9.27, 4.431, 21.748], [5.786, 1.278, 20.761], [5.503, -0.08, 16.918], [2.81, 1.438, 21.112], [4.99, 4.719, 20.34], [1.663, 9.543, 18.515], [2.425, 4.344, 21.592], [3.074, 9.821, 22.354], [8.578, 8.335, 20.279], [6.481, 3.2, 20.606], [6.756, 3.698, 18.755], [3.418, 8.756, 20.053], [3.848, 5.876, 17.627], [10.353, 6.091, 22.234], [4.269, 8.258, 21.824], [0.896, 4.594, 13.926], [5.834, 6.829, 16.246], [4.727, 2.979, 22.669], [5.587, 9.839, 22.314], [8.114, 2.619, 21.653], [7.485, 6.635, 14.95], [10.154, 5.695, 17.302], [6.937, 2.983, 15.544], [1.857, 1.148, 16.62], [9.481, 1.124, 21.531], [0.662, 3.313, 17.425], [0.302, -0.326, 22.142], [3.052, 3.545, 16.487], [1.034, 9.774, 16.654], [6.923, 9.939, 20.688], [1.687, 5.044, 17.341], [6.167, 8.894, 15.422], [2.972, 6.672, 22.05], [1.783, -0.458, 20.621], [9.195, 9.859, 14.564], [1.389, 6.149, 20.843], [5.894, 8.093, 20.421], [0.51, 1.147, 20.063], [10.635, 4.44, 20.134], [0.931, 8.118, 20.957], [8.511, 3.435, 16.898], [0.068, 7.687, 14.561], [7.993, 5.364, 14.166], [9.52, 5.21, 14.584], [2.072, 2.53, 17.458], [0.287, 4.297, 12.139], [4.683, 10.331, 10.974], [9.825, 0.506, 17.201], [3.23, 1.989, 14.747], [7.264, 0.094, 13.782], [8.58, 2.14, 14.712], [4.657, 8.808, 14.97], [2.749, 7.042, 15.422], [6.861, 0.913, 15.973], [2.483, 9.877, 13.262], [4.228, 7.288, 15.038], [1.791, 6.391, 18.907], [9.144, 6.325, 11.631], [5.875, 3.549, 13.114]]}, "run_times": ["melt and quench of 2 cells with the learned potential PET-MAD, 64 runs (162 atoms): 2,350 to 7,315 s each on 4 vCPUs (AMD EPYC, Intel Xeon).", "r²SCAN relaxation, 128 runs (162 atoms): 141 to 1,270 s each on 16 vCPUs (AMD EPYC, Intel Xeon).", "HSE06 single point, 4 runs (162 atoms): 645 to 1,052 s each on 16 vCPUs (AMD EPYC, Intel Xeon)."]}